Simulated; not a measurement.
{"formula": "Cs2Mg3ScF12", "space_group": "R-3m", "property": "Bader charges", "method": {"name": "r²SCAN, with Bader's analysis of the density", "program": "our DFT code", "known_error": "In our tests on over 100 crystals, our DFT code's and VASP's mean charges of an element differed by 0.01 e in the median, and by about 0.3 e at most, in perchlorates, where our DFT code's match a calculation with all the electrons."}, "notes": ["Sites are numbered by element in the order of the structure's list, and are given only where an element's atoms differ by 0.05 e or more.", "A Bader charge is not an oxidation state: in a salt it's usually smaller, and in an alloy it also counts how the atoms share the space.", "Our own script averages the atoms' charges, and gives any maximum of the density on a bond between two like atoms of a non-metal or metalloid to those atoms.", "Electrons between the atoms, as in an electride, count as an atom's unless the density has a maximum there.", "The remaining notes are on the crystal's structure and ground state.", "r²SCAN can give a metal moments that are too large, or that the real one lacks, and can choose the wrong order."], "caution": "The crystal's structure or ground state is in some doubt; see the notes after the results.", "values": {"mean_charges_e": {"Cs": 0.95, "Mg": 1.79, "Sc": 2.25, "F": -0.79}, "charges_of_unlike_sites_e": {"F1": -0.77, "F2": -0.82}, "mean_basin_volumes_Å3": {"Cs": 38.5, "Mg": 4.4, "Sc": 8.0, "F": 15.6}}, "structure": {"cell": {"a": 7.348, "c": 18.318}, "sites": [["Cs", "6c", 0, 0, 0.3774], ["Mg", "9d", 0.5, 0, 0.5], ["Sc", "3a", 0, 0, 0], ["F", "18h", 0.1278, 0.8722, 0.1878], ["F", "18h", 0.1309, 0.8691, 0.9386]], "relaxed_in": "r²SCAN", "starting_structure": "a calculated one from the Alexandria database"}, "ground_state": {"method": "r²SCAN", "program": "our DFT code", "energy_above_hull_meV_per_atom": 30, "magnetic_order": "ferromagnetic", "kind_of_order_is_decided_in_this_method": false}, "notes_on_the_results": {"notes": ["The remaining notes are on the crystal's structure and ground state.", "The magnetic order is undecided, since a rougher run with opposed spins, which are slight within the atomic spheres, ended near or below parallel spins and wasn't followed up.", "The ground state's Fermi level lies about 0.1 eV below a gap of about 7.5 eV, with 1 hole between them for every 18 atoms. The crystal's carriers and moments are those of holes in its anions' p bands. A functional without exact exchange spreads such holes too far, and so can a hybrid on the same symmetric structure. A real crystal would probably trap them, on single anions or in bonds between two, and not be a magnetic metal."]}, "run_times": {"this_property": ["Our DFT code, r²SCAN single point with Bader charges (18 atoms, 400 k-points, spin-polarised): 48 s on 16 vCPUs (Intel Xeon)."]}}